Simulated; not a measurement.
{"material": "amorphous Si₅₇H₄₃ at 1.873 g/cm³", "nominal_atomic_percent": {"H": 43.0, "Si": 57.0}, "how_its_cells_were_made": "Learned potentials (NEPs) cooled 6 melts of about 144 atoms (starting temperature 2000 to 2300 K) at 4.4 to 300 K/ps, at the stated density. Of several coolings of each, the amorphous one of lowest energy was annealed by the learned potential PET-MAD. The amorphous ones were 6 from NEP89. VASP, in r²SCAN+rVV10 without spin, then relaxed each glass's atoms at 0 K. Springs hindered gas molecules from forming while it was hot. The density is an input. So fast a quench leaves far more dangling bonds than a real film has, and the composition may really crystallise or unmix.", "cell": "Number 4 of 6. One cell's values scatter about the glass's.", "atoms_in_the_cell": {"H": 62, "Si": 82}, "structure": {"method": "A learned potential's quench, last relaxed in r²SCAN+rVV10 by our DFT code.", "cubic_cell_side_angstrom": 12.8, "positions_angstrom": {"H": [[0.38, 6.14, 12.57], [5.56, 9.85, 4.76], [5.92, 1.24, 6.3], [4.22, 7.85, 3.91], [3.43, 3.41, 10.58], [0.03, 9.54, 2.56], [4.81, 11.67, 6.42], [10.92, 6.97, 9.59], [2.91, 10.28, 6.11], [11.96, 0.89, 5.68], [9.82, 10.62, 10.49], [7.98, 9.75, 8.75], [10.91, 4.96, 0.14], [2.78, 2.24, 6.91], [7.57, 11.63, 5.77], [8.97, 2.02, 11.25], [10.94, 0.05, 3.59], [6.98, 12.47, 7.79], [1.51, 6.25, 6.18], [4.58, 9.81, 9.98], [12.72, 10.84, 9.32], [0.06, 0.61, 9.74], [8.6, 2.75, 5.36], [10.74, 12.5, 9.26], [6.6, 11.64, 0.32], [4.44, 9.06, 7.72], [5.93, 0.28, 2.18], [0.48, 11.04, 6.0], [1.88, 1.28, 10.65], [3.88, 2.16, 5.24], [10.52, 2.56, 12.77], [11.82, 3.42, 10.11], [12.41, 12.78, 2.22], [10.12, 3.1, 6.48], [1.15, 11.61, 3.33], [2.76, 12.61, 5.65], [5.75, 9.5, 0.77], [1.95, 8.88, 7.62], [12.3, 5.65, 10.7], [2.13, 9.0, 4.34], [3.79, 8.85, 12.47], [8.41, 12.11, 1.79], [12.78, 12.44, 7.61], [11.57, 1.3, 11.05], [5.43, 12.47, 4.45], [5.9, 7.96, 6.2], [2.32, 9.42, 10.6], [9.11, 2.46, 8.57], [7.32, 0.37, 11.52], [9.68, 5.18, 10.65], [12.1, 11.76, 10.98], [9.1, 0.36, 6.93], [11.68, 8.96, 10.36], [9.18, 10.74, 0.18], [9.45, 10.59, 7.35], [6.62, 10.15, 6.92], [3.73, 6.99, 5.87], [8.9, 4.66, 6.36], [10.68, 4.85, 8.5], [6.53, 10.76, 10.92], [8.42, 11.91, 9.05], [7.1, 11.23, 3.2]], "Si": [[8.78, 0.61, 11.68], [2.54, 2.55, 0.49], [6.49, 9.25, 5.75], [4.26, 4.05, 0.13], [3.33, 11.62, 6.63], [4.04, 10.63, 2.33], [3.16, 8.71, 3.3], [9.56, 12.0, 9.99], [0.94, 8.1, 8.4], [2.62, 1.46, 2.53], [4.4, 3.27, 9.45], [9.86, 7.94, 12.43], [12.09, 9.57, 8.91], [10.61, 3.74, 3.2], [7.72, 5.19, 0.58], [4.0, 2.71, 3.85], [3.58, 5.05, 8.23], [11.99, 10.48, 5.51], [6.23, 3.16, 3.64], [10.36, 11.79, 4.44], [8.21, 6.68, 8.09], [9.36, 0.25, 1.14], [7.66, 2.78, 8.43], [9.92, 5.93, 3.0], [12.71, 3.94, 2.17], [3.86, 6.81, 9.78], [6.92, 5.66, 11.3], [11.07, 3.73, 5.53], [9.76, 9.81, 3.27], [1.39, 2.33, 7.46], [11.73, 1.75, 12.46], [7.74, 7.86, 11.32], [0.49, 3.39, 12.77], [11.98, 6.77, 3.9], [0.99, 7.49, 12.5], [1.9, 11.61, 12.8], [2.67, 0.8, 11.82], [0.91, 0.34, 8.55], [9.91, 5.91, 0.71], [2.17, 12.0, 2.32], [9.0, 9.57, 1.08], [2.89, 11.97, 8.91], [5.99, 2.55, 12.37], [9.12, 2.14, 2.43], [1.07, 2.66, 3.75], [12.49, 11.16, 12.27], [11.95, 8.88, 12.06], [10.57, 9.62, 7.21], [7.71, 6.53, 3.83], [7.96, 1.79, 4.42], [1.35, 4.39, 8.55], [1.11, 5.78, 2.97], [8.59, 12.69, 5.61], [9.68, 7.58, 6.52], [11.6, 12.64, 0.99], [5.7, 11.44, 11.95], [4.7, 6.0, 11.75], [11.94, 9.06, 3.66], [0.12, 4.31, 10.59], [4.42, 0.97, 9.04], [1.99, 7.97, 10.44], [2.34, 7.25, 1.66], [5.79, 11.93, 3.12], [6.94, 8.64, 0.61], [4.93, 0.71, 11.32], [7.27, 8.52, 9.17], [7.23, 3.13, 1.49], [3.86, 10.3, 0.01], [6.27, 5.06, 5.11], [4.97, 8.72, 9.06], [2.55, 4.5, 4.34], [12.75, 2.16, 5.66], [4.0, 5.52, 5.92], [6.57, 3.58, 10.33], [6.54, 6.73, 1.84], [11.39, 6.03, 6.0], [8.45, 8.52, 4.76], [6.3, 0.99, 7.72], [7.56, 4.69, 7.01], [9.98, 5.85, 9.35], [0.5, 6.13, 7.28], [4.36, 6.1, 1.26]]}}, "density": {"method": "It's an input.", "g_per_cm3": 1.87}, "pressure": {"method": "The static pressure at that density, in r²SCAN+rVV10 by our DFT code.", "known_error": "It was within 1.5 GPa of VASP's in 19 films. It depends on the quench, and isn't a prediction of a deposited film's stress.", "gpa": 3.1}, "thermal_conductivity": {"method": "Calculated by the harmonic theory of Allen and Feldman, in r²SCAN+rVV10 without spin, by our plane-wave PAW DFT code. That relaxed the cell's atoms again at its volume, to 0.003 eV/Å, and found its force constants by perturbation theory, at 500 eV and the k-point (¼, ¼, ¼). They were interpolated to 4×4×4 wavevectors. The long-ranged forces of the Born charges are left out in this cell, where the filled and empty levels at that k-point, which may be a defect's, lie within 0.5 eV, and the levels there are smeared by 0.05 eV. A mode's diffusivity sums its couplings to the others by the heat flux, and we gave that sum's delta function a Gaussian's standard deviation of 1.1 meV, which is four spacings of the lower half of the modes. The modes have Bose–Einstein statistics, and the structure is frozen at every temperature. Anharmonicity, the long free paths of sound waves, any electrons' heat and a film's interfaces are left out.", "known_error": "It failed its check, and can read far too low. For 17 films of silicon nitride, silicon and carbon at room temperature, it gave a median 0.7 of the measured value, and 0.4 to 1.0 for eight in ten. It told them apart no better than one constant does. Hydrogenated silicon came out at a third of the measured value, and a bulk diamond-like carbon at under a tenth. Three carbon films read 0.8 to 1.5 at room temperature, and 0.4 to 0.9 at 100 K.", "at_300_k_w_per_m_k": 0.473, "along_x_y_and_z_at_300_k_w_per_m_k": [0.512, 0.418, 0.488], "by_temperature_w_per_m_k": {"100 K": 0.295, "150 K": 0.369, "200 K": 0.417, "250 K": 0.45, "300 K": 0.473, "400 K": 0.5, "500 K": 0.516, "600 K": 0.525}}, "run_times": ["r²SCAN+rVV10 relaxation, perturbation theory and Allen–Feldman sums in our DFT code (144 atoms): 2,036 s on 16 vCPUs (AMD EPYC)."]}